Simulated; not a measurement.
{"formula": "La2PdPt4As3", "space_group": "P-4m2", "property": "orbital make-up of the electronic states", "method": {"name": "r²SCAN, with Löwdin's projections of the states", "program": "our DFT code", "known_error": "In our tests on 61 crystals, our DFT code and VASP agreed within 0.05 eV on a centre and 1 point on a share nine times in ten, but another choice of orbitals often changes a share by 10 to 60% of itself, and typically moves a centre by 0.1 eV, or by 0.3 for an early metal's d and 0.7 for a metal's p."}, "notes": ["Our DFT code projects the states on free atoms' orbitals, made orthogonal by Löwdin's method, and our own script averages over energy, so counts and shares are approximate.", "A shell's centre is the mean energy of the middle 80% of its filled states, over all its element's atoms, and its marks are the means around their 10% and 90% points. Its count includes its share of the bonds, so a formally empty shell has one too.", "Energies are from the Fermi level, and states are counted down to −12 eV, or −17 for La 5d, As 4s and As 4p. A shell may have gaps between its marks, so its centre is a mean and needn't be a level. Weight in a distant band can pull a mark far out, and the centre too.", "Densities of states are of both spins, and are converged to about 5%, except beside narrow peaks and in dips. Those at the Fermi level are averaged over about 0.1 eV, so beside a steep edge they take in its tail.", "The rest of the states lies in shells that aren't named, such as most elements' outer s, or in no orbital, as between the atoms. Most metals' empty p shells aren't projected on, so their neighbours' counts and shares take in part of that weight.", "The d shell of La is wide enough to take in part of the neighbours' states, so its weight in the filled states and at the Fermi level can be too high.", "The f shell of La is empty in the free atom, so its count is mixed in from other states, and its weight in the filled states and at the Fermi level depends much on the projection.", "These states are calculated without spin–orbit coupling, which would split Pt 5d."], "values": {"filled_shells": {"La 5d": {"electrons_per_atom": 2.1, "centre_eV": -2.96, "lower_mark_eV": -8.2, "upper_mark_eV": -0.4}, "La 4f": {"electrons_per_atom": 0.2, "centre_eV": -2.08, "lower_mark_eV": -5.1, "upper_mark_eV": -0.2}, "Pd 4d": {"electrons_per_atom": 9.3, "centre_eV": -2.67, "lower_mark_eV": -4.8, "upper_mark_eV": -0.8}, "Pt 5d": {"electrons_per_atom": 8.9, "centre_eV": -3.65, "lower_mark_eV": -5.6, "upper_mark_eV": -1.3}, "As 4s": {"electrons_per_atom": 1.6, "centre_eV": -12.03, "lower_mark_eV": -12.8, "upper_mark_eV": -5.5}, "As 4p": {"electrons_per_atom": 3.5, "centre_eV": -4.56, "lower_mark_eV": -6.7, "upper_mark_eV": -0.9}}, "states_at_the_fermi_level_per_eV_per_atom": 0.5, "mean_states_per_eV_per_atom_in_ranges_from_the_fermi_level": {"−1.5 to 0 eV": 0.67, "−0.3 to 0 eV": 0.55, "0 to 0.3 eV": 0.48, "0 to 1.5 eV": 0.41}, "shares_at_the_fermi_level_percent": {"Pt 5d": 33, "As 4p": 24, "La 5d": 19, "Pd 4d": 6, "La 4f": 4, "As 4s": 3, "the rest": 10}, "states_at_the_fermi_level_per_eV_per_atom_of_its_element": {"La 5d": 0.48, "La 4f": 0.1, "Pd 4d": 0.32, "Pt 5d": 0.42, "As 4s": 0.052, "As 4p": 0.39}}, "structure": {"cell": {"a": 4.406, "c": 10.155}, "sites": [["La", "2g", 0, 0.5, 0.2478], ["Pd", "1a", 0, 0, 0], ["Pt", "1c", 0.5, 0.5, 0.5], ["Pt", "1d", 0, 0, 0.5], ["Pt", "2g", 0, 0.5, 0.8641], ["As", "1b", 0.5, 0.5, 0], ["As", "2g", 0, 0.5, 0.6271]], "relaxed_in": "r²SCAN", "starting_structure": "a calculated one from the Alexandria database"}, "ground_state": {"method": "r²SCAN", "program": "our DFT code", "energy_above_hull_meV_per_atom": 115, "magnetic_order": "none"}, "notes_on_the_results": {"notes": ["Within 1.5 eV of the Fermi level the density of states, per eV and atom and averaged over about 0.1 eV, is highest (1.06) at −0.75 eV. It stays above half of that from −1.03 to −0.12 eV. Within 1.5 eV of the Fermi level it is lowest (0.28) at +0.75 eV."]}, "run_times": {"this_property": ["Our DFT code, r²SCAN single point with density of states (10 atoms, 256 k-points, 1,575-point k-mesh for the density of states): 48 s on 16 vCPUs (Intel Xeon)."]}}